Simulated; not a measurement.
{"material": "amorphous Nb₀.₇Al₀.₃O₂.₂ on monolayer WSe₂", "family": "amorphous insulators on monolayer channels", "design": {"channel": "WSe2", "host": "Nb", "guest": "Al", "share": 0.3, "nitrogen": 0}, "what": "one periodic stack of amorphous Nb₀.₇Al₀.₃O₂.₂ and monolayer WSe₂, with two interfaces", "formula": "Al12Nb28W12H8O92Se24", "method": "A stack is periodic, with one perfect trigonal prismatic sheet of 12 formula units between the two faces of a film of the insulator. The film was melted and quenched alone by the learned potential PET-MAD, with every mass set to 25 u, and four hydrogens on each face, which extra anions balance (two H₂O in an oxide). Restraints kept it within 21 Å, the anions apart, and each hydrogen on an anion near its face. That potential, with D3's dispersion, laid the sheet on the film and set the stack's height. Then r²SCAN+rVV10 relaxed its atoms for up to about eight steps at Γ, and r²SCAN at one other k-point lined up the sheet and the film's middle by the potentials at their atoms. The insulator's edges are medians over 6 cells of the glass alone, which PET-MAD quenched and r²SCAN relaxed. They are from PBE0 with 1/ε∞ of exact exchange, in one snapshot of PET-MAD's zero-point and 300 K vibrations. The sheet is cut from the 2H crystal, as r²SCAN+rVV10 relaxes that. Its edges are the free sheet's in HSE06, each moved as spin–orbit coupling moves r²SCAN's. The code is our DFT code, but for the crystal, the spin–orbit shifts and the glass's ε∞, which are VASP's.", "check_against_measurements": {"summary": "This method failed its check, against 20 barriers for holes by photoemission on MoS₂ and WS₂ of one or more layers. A change of insulator was 1.31 eV off (root mean square), where 0.5 was allowed and predicting no change gives 1.28. The values were 1.0 eV off, and the worst, one each of TiO₂ and ZnO, 2.5 eV. Three changes of channel on silica were 0.95 eV off, against 0.57. Six conduction edges by internal photoemission were from 0.4 eV too low to 1.4 eV too high. These figures are from before hydrogen was tethered to the anions in the melt. The channel's gap, which the barrier for electrons subtracts, is unchecked, as are the density, the permittivity and the bonds.", "properties": {}}, "caveats": ["The barriers rest on the dipoles of the film's faces, which the potential and the assumed amount of hydrogen set, and the standard errors leave that out. The potential feels no long-range field, and nothing keeps a film unpolarised. So a stack's barriers are for the film's middle, between faces whose own can differ by 2 eV. An insulator that is grown on a sheet may meet it quite differently, and its screening of the sheet's gap isn't included.", "A stack has a gap if r²SCAN gives it over 0.3 eV at its one k-point. The others are averaged in, and the mean is unsound if they are the majority.", "By our own rule, a cell is partly crystallised if its cations' strongest Bragg peak is over half a perfect crystal's. Glassy ones have 0.15 to 0.4 of it, and some lie between.", "The hybrid's gaps of these glasses can miss those of real films by about 2 eV either way. Silica's is 9.9 eV against a measured 8.9 (Afanas'ev and Stesmans, 2000).", "The quick quench leaves defects in some films, such as molecules of water, or silicon with under four anions."], "this_stack": {"electron_barrier_ev": 0.203, "hole_barrier_ev": 3.829, "r2scan_gap_at_one_k_point_ev": 1.308}, "mean_of_all_stacks": {"electron_barrier_ev": -0.098, "hole_barrier_ev": 4.133, "percent_with_a_gap": 100.0}, "partly_crystallised": false, "strongest_bragg_peak_of_the_cations": 0.208, "closest_pair_across_without_hydrogen": {"atoms": "Se–O", "angstrom": 3.03}, "hydrogens_on_no_anion": 0, "oxygens_with_two_or_more_hydrogens": 0, "quench_ps": 13.8, "structure_from_learned_potential": {"lattice_angstrom": [[11.424, 0.0, 0.0], [-5.712, 9.894, 0.0], [0.0, 0.0, 26.899]], "sites_fractional": [["W", 0.1497, 0.6464, 0.0682], ["Se", 0.8167, 0.3114, 0.0055], ["Se", 0.8162, 0.3116, 0.1288], ["W", 0.3164, 0.9786, 0.068], ["Se", 0.9838, 0.6459, 0.0059], ["Se", 0.9812, 0.6441, 0.1295], ["W", 0.1502, 0.1439, 0.0679], ["Se", 0.8168, 0.8118, 0.0055], ["Se", 0.815, 0.8103, 0.1294], ["W", 0.3159, 0.4781, 0.0678], ["Se", 0.9819, 0.1434, 0.0071], ["Se", 0.9825, 0.1447, 0.1292], ["W", 0.4828, 0.812, 0.0679], ["Se", 0.1499, 0.48, 0.0066], ["Se", 0.1493, 0.4785, 0.1296], ["W", 0.4828, 0.311, 0.067], ["Se", 0.1502, 0.9782, 0.0059], ["Se", 0.1494, 0.9779, 0.1299], ["W", 0.6494, 0.6457, 0.0668], ["Se", 0.3161, 0.3114, 0.006], ["Se", 0.3168, 0.3113, 0.1292], ["W", 0.8147, 0.9765, 0.0678], ["Se", 0.4812, 0.6445, 0.0061], ["Se", 0.4828, 0.6446, 0.1291], ["W", 0.6496, 0.1447, 0.0674], ["Se", 0.3164, 0.8122, 0.0062], ["Se", 0.3167, 0.8125, 0.1301], ["W", 0.8166, 0.4783, 0.0671], ["Se", 0.4827, 0.1442, 0.0056], ["Se", 0.4843, 0.1463, 0.1294], ["W", 0.983, 0.8119, 0.0678], ["Se", 0.6495, 0.4782, 0.0052], ["Se", 0.6495, 0.479, 0.1276], ["W", 0.9828, 0.3121, 0.0677], ["Se", 0.649, 0.9774, 0.0057], ["Se", 0.6495, 0.9787, 0.1293], ["O", 0.7106, 0.3535, 0.3216], ["O", 0.0311, 0.0071, 0.64], ["Nb", 0.7045, 0.8484, 0.3921], ["Nb", 0.1637, 0.403, 0.8543], ["O", 0.5544, 0.8662, 0.4273], ["Nb", 0.9637, 0.2214, 0.4036], ["Al", 0.4936, 0.9434, 0.3823], ["O", 0.3242, 0.4927, 0.4457], ["O", 0.6061, 0.4154, 0.6705], ["Al", 0.1838, 0.4244, 0.5943], ["O", 0.497, 0.9812, 0.7642], ["O", 0.0448, 0.282, 0.8021], ["O", 0.99, 0.891, 0.2637], ["O", 0.5476, 0.3636, 0.3902], ["O", 0.6084, 0.5727, 0.2398], ["Nb", 0.0002, 0.7454, 0.2991], ["O", 0.1143, 0.7347, 0.2494], ["Nb", 0.4813, 0.4705, 0.6444], ["O", 0.3122, 0.4852, 0.6379], ["O", 0.9831, 0.8769, 0.7426], ["Nb", 0.5031, 0.715, 0.8401], ["Nb", 0.672, 0.9642, 0.7448], ["O", 0.4753, 0.3185, 0.2694], ["Nb", 0.2112, 0.2981, 0.7534], ["O", 0.1126, 0.7173, 0.4301], ["O", 0.6123, 0.0443, 0.2471], ["O", 0.3192, 0.7277, 0.4862], ["O", 0.8146, 0.6257, 0.2964], ["Nb", 0.6752, 0.3021, 0.3885], ["O", 0.3125, 0.7184, 0.69], ["O", 0.0793, 0.753, 0.6645], ["Nb", 0.9021, 0.4425, 0.6101], ["Nb", 0.0587, 0.7698, 0.7344], ["O", 0.1847, 0.4588, 0.7357], ["O", 0.5911, 0.1258, 0.8583], ["O", 0.602, 0.5956, 0.8273], ["O", 0.203, 0.9859, 0.5806], ["O", 0.3348, 0.5591, 0.8632], ["Nb", 0.3894, 0.1055, 0.6149], ["O", 0.0079, 0.5206, 0.4849], ["O", 0.8058, 0.3497, 0.6686], ["Nb", 0.4508, 0.9926, 0.8321], ["O", 0.583, 0.8999, 0.3372], ["O", 0.0339, 0.1582, 0.3535], ["O", 0.0166, 0.6054, 0.34], ["O", 0.1878, 0.6977, 0.5632], ["O", 0.5216, 0.7005, 0.5139], ["O", 0.0526, 0.4789, 0.8556], ["O", 0.5679, 0.9929, 0.5191], ["O", 0.1339, 0.9726, 0.4456], ["Al", 0.5409, 0.1239, 0.5076], ["O", 0.7321, 0.5179, 0.5264], ["O", 0.8522, 0.6004, 0.7199], ["O", 0.8889, 0.4054, 0.7646], ["O", 0.0483, 0.78, 0.5193], ["Nb", 0.3279, 0.3379, 0.2832], ["O", 0.1013, 0.4404, 0.3915], ["Nb", 0.4678, 0.4663, 0.4122], ["O", 0.2473, 0.8911, 0.7368], ["Nb", 0.9951, 0.0292, 0.7039], ["O", 0.465, 0.1112, 0.6776], ["O", 0.3012, 0.0198, 0.8416], ["O", 0.6665, 0.2663, 0.4721], ["O", 0.8046, 0.94, 0.7114], ["O", 0.9938, 0.0088, 0.5331], ["O", 0.5003, 0.3402, 0.8824], ["Al", 0.1796, 0.8795, 0.4015], ["O", 0.7755, 0.1437, 0.7546], ["O", 0.4255, 0.8249, 0.8575], ["O", 0.5371, 0.6276, 0.6786], ["O", 0.4378, 0.6604, 0.7701], ["O", 0.8176, 0.4929, 0.4243], ["O", 0.0515, 0.2422, 0.4627], ["O", 0.8592, 0.3161, 0.3954], ["Nb", 0.7367, 0.4243, 0.7166], ["Nb", 0.678, 0.452, 0.2694], ["Nb", 0.3538, 0.5884, 0.7093], ["O", 0.5641, 0.9201, 0.6856], ["O", 0.6124, 0.3672, 0.7729], ["O", 0.0882, 0.2475, 0.5963], ["O", 0.9325, 0.6133, 0.5966], ["O", 0.8758, 0.072, 0.2585], ["Al", 0.2239, 0.3315, 0.4789], ["Nb", 0.9477, 0.8638, 0.4915], ["O", 0.1706, 0.1217, 0.7377], ["Al", 0.2778, 0.1269, 0.4661], ["O", 0.0723, 0.8675, 0.3515], ["O", 0.8099, 0.9025, 0.3316], ["O", 0.3112, 0.2765, 0.4345], ["O", 0.3676, 0.3961, 0.7163], ["Nb", 0.8073, 0.4369, 0.4951], ["O", 0.2409, 0.4504, 0.5326], ["O", 0.394, 0.0814, 0.4774], ["Nb", 0.9858, 0.0347, 0.2967], ["O", 0.358, 0.4153, 0.3431], ["Al", 0.9398, 0.284, 0.7536], ["O", 0.5442, 0.527, 0.5818], ["Al", 0.3496, 0.5939, 0.4977], ["O", 0.2796, 0.3351, 0.8178], ["Al", 0.1448, 0.6941, 0.4946], ["Al", 0.5054, 0.8426, 0.4911], ["O", 0.5224, 0.1778, 0.5697], ["Nb", 0.135, 0.1241, 0.5792], ["O", 0.6507, 0.8738, 0.8049], ["O", 0.5876, 0.121, 0.3839], ["Nb", 0.6754, 0.9511, 0.2741], ["Al", 0.9489, 0.5147, 0.8174], ["O", 0.8286, 0.3404, 0.5543], ["O", 0.6086, 0.7548, 0.8993], ["O", 0.3139, 0.459, 0.2379], ["Nb", 0.3979, 0.9186, 0.6948], ["O", 0.5868, 0.6588, 0.3863], ["O", 0.6124, 0.7955, 0.2354], ["O", 0.0149, 0.2091, 0.7127], ["O", 0.3225, 0.2299, 0.6193], ["O", 0.0695, 0.4674, 0.6186], ["O", 0.1333, 0.2987, 0.9111], ["O", 0.0473, 0.6746, 0.7913], ["O", 0.1703, 0.1689, 0.2746], ["O", 0.8097, 0.0563, 0.4096], ["O", 0.3216, 0.9044, 0.6284], ["O", 0.5585, 0.5156, 0.4705], ["O", 0.3313, 0.9065, 0.3799], ["O", 0.8386, 0.8427, 0.4322], ["Al", 0.6265, 0.6126, 0.5255], ["O", 0.2371, 0.205, 0.5194], ["Nb", 0.6289, 0.4542, 0.834], ["Nb", 0.0078, 0.5279, 0.4013], ["O", 0.8068, 0.5064, 0.8487], ["O", 0.7463, 0.4175, 0.2187], ["O", 0.7896, 0.7592, 0.5245], ["Nb", 0.1182, 0.7854, 0.5951], ["H", 0.6227, 0.7124, 0.24], ["H", 0.1559, 0.6811, 0.256], ["H", 0.5449, 0.5305, 0.2131], ["H", 0.37, 0.5556, 0.241], ["H", 0.0581, 0.2389, 0.9324], ["H", 0.4149, 0.3387, 0.8835], ["H", 0.6865, 0.7441, 0.9026], ["H", 0.3001, 0.1021, 0.8482]]}, "structure_after_r2scan": {"lattice_angstrom": [[11.424, 0.0, 0.0], [-5.712, 9.894, 0.0], [0.0, 0.0, 26.899]], "sites_fractional": [["W", 0.1226, 0.624, 0.0658], ["Se", 0.7896, 0.2904, 0.003], ["Se", 0.7889, 0.2894, 0.1277], ["W", 0.2896, 0.9569, 0.0655], ["Se", 0.9562, 0.6231, 0.0034], ["Se", 0.9554, 0.623, 0.1279], ["W", 0.1234, 0.1228, 0.0654], ["Se", 0.7901, 0.7897, 0.0034], ["Se", 0.789, 0.7896, 0.1273], ["W", 0.2886, 0.4557, 0.0657], ["Se", 0.9553, 0.123, 0.0043], ["Se", 0.9556, 0.1228, 0.1272], ["W", 0.4558, 0.7903, 0.0651], ["Se", 0.1229, 0.4583, 0.0039], ["Se", 0.1223, 0.4567, 0.1279], ["W", 0.4559, 0.2893, 0.0651], ["Se", 0.1231, 0.9564, 0.0033], ["Se", 0.1229, 0.9564, 0.1278], ["W", 0.6221, 0.6234, 0.0649], ["Se", 0.2902, 0.29, 0.0034], ["Se", 0.2896, 0.289, 0.1276], ["W", 0.7877, 0.9556, 0.0652], ["Se", 0.4539, 0.622, 0.0033], ["Se", 0.4556, 0.6235, 0.127], ["W", 0.6231, 0.1233, 0.0651], ["Se", 0.2888, 0.79, 0.0033], ["Se", 0.29, 0.7906, 0.1278], ["W", 0.7896, 0.4565, 0.0655], ["Se", 0.4561, 0.1228, 0.003], ["Se", 0.4569, 0.1236, 0.1276], ["W", 0.9565, 0.7898, 0.0655], ["Se", 0.6231, 0.4566, 0.0031], ["Se", 0.6215, 0.4567, 0.1267], ["W", 0.9556, 0.2908, 0.0656], ["Se", 0.6219, 0.9563, 0.0027], ["Se", 0.6223, 0.9567, 0.1273], ["O", 0.7339, 0.364, 0.3239], ["O", 0.0319, 0.0132, 0.6378], ["Nb", 0.7187, 0.8627, 0.3909], ["Nb", 0.1614, 0.3981, 0.8547], ["O", 0.5657, 0.875, 0.4278], ["Nb", 0.9748, 0.2313, 0.4055], ["Al", 0.5059, 0.9526, 0.3828], ["O", 0.3371, 0.5038, 0.4446], ["O", 0.6112, 0.4201, 0.6703], ["Al", 0.1939, 0.4342, 0.5933], ["O", 0.4968, 0.9777, 0.7657], ["O", 0.0464, 0.2833, 0.8001], ["O", 0.0029, 0.9059, 0.2659], ["O", 0.5618, 0.3751, 0.3905], ["O", 0.5883, 0.5582, 0.2476], ["Nb", 0.0028, 0.7529, 0.3], ["O", 0.1101, 0.7326, 0.2509], ["Nb", 0.4901, 0.4808, 0.645], ["O", 0.3223, 0.4959, 0.6368], ["O", 0.9872, 0.883, 0.7433], ["Nb", 0.5006, 0.7079, 0.8428], ["Nb", 0.671, 0.9588, 0.7464], ["O", 0.4885, 0.3097, 0.2711], ["Nb", 0.2117, 0.3026, 0.7512], ["O", 0.1236, 0.7269, 0.4317], ["O", 0.6241, 0.0546, 0.2486], ["O", 0.3308, 0.7376, 0.4873], ["O", 0.8172, 0.635, 0.2993], ["Nb", 0.6872, 0.3117, 0.3899], ["O", 0.3076, 0.7196, 0.6908], ["O", 0.0821, 0.7661, 0.6648], ["Nb", 0.9094, 0.4463, 0.6108], ["Nb", 0.0584, 0.7727, 0.7353], ["O", 0.1857, 0.4601, 0.7323], ["O", 0.5939, 0.1256, 0.8582], ["O", 0.5946, 0.5845, 0.828], ["O", 0.2125, 0.9959, 0.5813], ["O", 0.3344, 0.5543, 0.8657], ["Nb", 0.3967, 0.1118, 0.6168], ["O", 0.0193, 0.5305, 0.487], ["O", 0.8104, 0.3517, 0.6689], ["Nb", 0.4519, 0.9911, 0.8339], ["O", 0.6005, 0.9148, 0.3384], ["O", 0.0415, 0.1712, 0.3537], ["O", 0.0194, 0.6104, 0.3416], ["O", 0.1993, 0.7071, 0.565], ["O", 0.5339, 0.7108, 0.5139], ["O", 0.0539, 0.4772, 0.8546], ["O", 0.581, 0.0034, 0.5197], ["O", 0.1456, 0.9822, 0.4459], ["Al", 0.5509, 0.133, 0.5095], ["O", 0.7428, 0.5262, 0.5277], ["O", 0.857, 0.6035, 0.7196], ["O", 0.8888, 0.4049, 0.7647], ["O", 0.0617, 0.7908, 0.5206], ["Nb", 0.3569, 0.3589, 0.2789], ["O", 0.1101, 0.4493, 0.3921], ["Nb", 0.4818, 0.4796, 0.4106], ["O", 0.2488, 0.8928, 0.7391], ["Nb", 0.996, 0.0324, 0.7022], ["O", 0.468, 0.1137, 0.6802], ["O", 0.3064, 0.0229, 0.8451], ["O", 0.6728, 0.2762, 0.4737], ["O", 0.8067, 0.9418, 0.7118], ["O", 0.0052, 0.018, 0.5318], ["O", 0.4964, 0.3258, 0.8813], ["Al", 0.1906, 0.8875, 0.4021], ["O", 0.7736, 0.1387, 0.757], ["O", 0.4288, 0.823, 0.8582], ["O", 0.5435, 0.6346, 0.6809], ["O", 0.4336, 0.6582, 0.7714], ["O", 0.8281, 0.5047, 0.4259], ["O", 0.0659, 0.252, 0.4636], ["O", 0.8698, 0.3256, 0.4024], ["Nb", 0.7408, 0.4268, 0.7167], ["Nb", 0.6856, 0.454, 0.2726], ["Nb", 0.3571, 0.5944, 0.7094], ["O", 0.5604, 0.9131, 0.6876], ["O", 0.6154, 0.3659, 0.7722], ["O", 0.0989, 0.2575, 0.5954], ["O", 0.9433, 0.6177, 0.5969], ["O", 0.89, 0.0863, 0.2571], ["Al", 0.2388, 0.3422, 0.4783], ["Nb", 0.9582, 0.8717, 0.4907], ["O", 0.1731, 0.1268, 0.7339], ["Al", 0.2893, 0.1368, 0.4662], ["O", 0.0789, 0.8693, 0.3535], ["O", 0.8258, 0.9197, 0.3317], ["O", 0.3252, 0.2867, 0.4341], ["O", 0.3698, 0.3996, 0.7146], ["Nb", 0.8179, 0.4456, 0.496], ["O", 0.2544, 0.4609, 0.532], ["O", 0.4025, 0.0891, 0.4803], ["Nb", 0.0061, 0.0573, 0.2947], ["O", 0.3869, 0.4355, 0.3396], ["Al", 0.9354, 0.2804, 0.7536], ["O", 0.5565, 0.5392, 0.5827], ["Al", 0.3626, 0.6041, 0.497], ["O", 0.2801, 0.341, 0.8153], ["Al", 0.1563, 0.7039, 0.4961], ["Al", 0.5179, 0.8532, 0.4916], ["O", 0.5317, 0.1831, 0.5722], ["Nb", 0.1444, 0.1327, 0.5786], ["O", 0.6505, 0.8659, 0.8051], ["O", 0.598, 0.1304, 0.3855], ["Nb", 0.6906, 0.9638, 0.274], ["Al", 0.9484, 0.5141, 0.818], ["O", 0.838, 0.346, 0.5545], ["O", 0.6072, 0.748, 0.9004], ["O", 0.3157, 0.4625, 0.2337], ["Nb", 0.3983, 0.92, 0.6973], ["O", 0.602, 0.6714, 0.3865], ["O", 0.6174, 0.8039, 0.2364], ["O", 0.012, 0.2098, 0.7113], ["O", 0.3291, 0.2359, 0.6197], ["O", 0.078, 0.4739, 0.6185], ["O", 0.121, 0.2819, 0.9082], ["O", 0.0448, 0.6748, 0.7917], ["O", 0.1898, 0.1929, 0.2761], ["O", 0.8216, 0.0648, 0.4118], ["O", 0.3275, 0.9109, 0.6294], ["O", 0.5701, 0.5263, 0.4701], ["O", 0.3434, 0.9164, 0.3812], ["O", 0.8519, 0.8532, 0.4322], ["Al", 0.638, 0.6214, 0.5255], ["O", 0.25, 0.2156, 0.5194], ["Nb", 0.6258, 0.4462, 0.8345], ["Nb", 0.0173, 0.5379, 0.4025], ["O", 0.8049, 0.503, 0.8486], ["O", 0.76, 0.4386, 0.2201], ["O", 0.8023, 0.7675, 0.5247], ["Nb", 0.1275, 0.7942, 0.5958], ["H", 0.6217, 0.7212, 0.2444], ["H", 0.1385, 0.6662, 0.2511], ["H", 0.5704, 0.5387, 0.2124], ["H", 0.3769, 0.5582, 0.2299], ["H", 0.0438, 0.2253, 0.9294], ["H", 0.4269, 0.3437, 0.8934], ["H", 0.6904, 0.7524, 0.9103], ["H", 0.321, 0.1073, 0.8589]]}, "definitions": "The barrier for holes is the channel's valence edge less the insulator's, and that for electrons is the insulator's conduction edge less the channel's. By our own rule, the glass's valence edge passes over one filled level for every 20 anions, which in oxides usually puts it 0.2 to 0.7 eV under the highest, and with nitrogen can put it further. Its conduction edge passes over up to as many empty levels that are spread over fewer than ten atoms.", "run_times": ["r²SCAN and HSE06 on the channel in our DFT code, 2 runs (3 to 12 atoms): 24 to 45 s each on 16 vCPUs (AMD EPYC, Intel Xeon).", "melt, quench and vibrations of the glass with PET-MAD, 6 runs (96 atoms): 1,932 to 2,363 s each on 4 vCPUs (AMD EPYC).", "r²SCAN relaxation of the glass in our DFT code, 6 runs (96 atoms): 235 to 810 s each on 16 vCPUs (AMD EPYC, Intel Xeon).", "levels of the glass in our DFT code, once with HSE06 and twice with dielectric-dependent PBE0, 6 runs (96 atoms): 204 to 432 s each on 16 vCPUs (AMD EPYC, Intel Xeon).", "melt and quench of the film with PET-MAD, 16 runs (140 atoms): 1,590 to 2,674 s each on 4 vCPUs (AMD EPYC).", "relaxation of the sheet on the film with PET-MAD and D3, 16 runs (176 atoms): 447 to 1,049 s each on 4 vCPUs (AMD EPYC).", "r²SCAN+rVV10 relaxation of the stack in our DFT code, 16 runs (176 atoms): 77 to 198 s each on 16 vCPUs (AMD EPYC, Intel Xeon)."]}